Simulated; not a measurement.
{"formula": "PbTe", "space_group": "P6_3/mmc", "property": "effective masses", "method": {"name": "r²SCAN+rVV10 without spin–orbit coupling or phonons, as the bare bands' conductivity masses, averaged over each edge's carriers at 300 K", "program": "The DFT code and BoltzTraP2 26.3.1", "known_error": "In our tests on two lead chalcogenides, of whose gaps spin–orbit coupling takes much, masses without it were about four times the measured ones or more."}, "notes": ["A carrier's mass is the harmonic mean over directions.", "The distance to the next band is the least at one k-point, among the states within 0.1 eV of the edge.", "Spin–orbit coupling splits a degenerate valence top, and can make the holes' density-of-states mass lighter.", "Coordinates of k are in the reciprocal axes of the conventional cell.", "The remaining notes are on the crystal's structure and ground state.", "The ground state's two gaps alone don't show whether spin–orbit coupling has inverted the bands.", "Without spin–orbit coupling, the gap in r²SCAN+rVV10 of a compound of Pb, Bi or Po can be far wider than the real one, as it is in PbTe and Bi₂Te₃.", "With spin–orbit coupling a gap in r²SCAN+rVV10 is usually too narrow, unless the bands are inverted, so it needn't be nearer the real one than the gap without."], "caution": "Some of these results are doubtful; see the notes after them.", "values": {"electron_mass_mₑ": 1.0, "electron_masses_by_direction_mₑ": {"in the ab plane": 0.97, "along c": 1.1}, "electron_density_of_states_mass_mₑ": 4.7, "effective_density_of_conduction_states_at_300_K_per_cm3": 2.5e+20, "conduction_bottom_at": "near k = (0.13, 0.08, 0)", "distance_to_the_next_conduction_band_eV": 0.0, "hole_mass_mₑ": 0.27, "hole_masses_by_direction_mₑ": {"in the ab plane": 0.33, "along c": 0.19}, "hole_density_of_states_mass_mₑ": 0.76, "effective_density_of_valence_states_at_300_K_per_cm3": 1.6e+19, "valence_top_at": "H", "distance_to_the_next_valence_band_eV": 0.0}, "measured": ["Measured on PbTe (halite, Fm-3m): electron mass 0.21 m_e (density-of-states).", "Measured on PbTe (Fm-3m): electron mass 0.22 m_e (mean value).", "Measured on PbTe (cubic, Fm-3m): electron mass 0.22 m_e (298 K).", "Measured on PbTe (Fm-3m): electron mass 0.22 m_e (300 K).", "Measured on PbTe (Fm-3m): hole mass 0.3 m_e (polycrystal, 1e+20 carriers per cm³, 298 K, p-type, free-carrier optical mass, tentative value, two valence bands probably occupied, infrared reflectivity).", "Measured on PbTe (rock salt, Fm-3m): hole mass 0.2 m_e.", "Measured on PbTe (halite, Fm-3m): hole mass 0.2 m_e (300 K).", "Measured on PbTe (halite, Fm-3m): hole mass 0.14 m_e (density-of-states).", "Measured on PbTe (Fm-3m): hole mass 0.2 m_e (overall value)."], "structure": {"cell": {"a": 5.467, "c": 6.524}, "sites": [["Pb", "2c", "1/3", "2/3", 0.25], ["Te", "2d", "1/3", "2/3", 0.75]], "relaxed_in": "r²SCAN+rVV10", "starting_structure": "a calculated one from the Alexandria database"}, "ground_state": {"method": "r²SCAN+rVV10", "program": "dft", "energy_above_hull_meV_per_atom": 171, "magnetic_order": "none"}, "notes_on_the_results": {"notes": ["Spin–orbit coupling, which is left out, takes much of HSE06's gap, so the real masses may be far from these, and even several times lighter.", "Two bands meet at the valence top, to within 5 meV.", "HSE06 puts the conduction bottom at H, so the electrons' masses may differ from these.", "The remaining notes are on the crystal's structure and ground state.", "The crystal lies 171 meV per atom above another structure of this formula, a measured one (COD 9011358) in space group Fm-3m."]}, "run_times": {"this_property": ["r²SCAN+rVV10 single point with band energies, 2 runs (4 atoms, 100 k-points): 4 s (bands at 1 k-point) and 5 s (bands at 40 k-points) on 4 vCPUs (AMD EPYC).", "r²SCAN+rVV10 single point with band energies, 5 runs (4 atoms, 100 k-points): from 3 s (bands at 237 k-points) to 15 s (bands at 250 k-points) on 16 vCPUs, summing to 35 s.", "BoltzTraP2, band interpolation and Boltzmann transport (4 atoms, 4 bands, 729 irreducible k-points): 47 s on 4 vCPUs (AMD EPYC).", "Together these used 13 vCPU-minutes."]}}